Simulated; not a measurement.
{"formula": "CaTi3O(PO4)3", "space_group": "P2_1/m", "property": "refractive index and optical absorption", "method": {"name": "r²SCAN+U by independent particles, moved to HSE06's gap, without excitons, local fields, phonons or spin–orbit coupling", "program": "dft", "known_error": "We have no test on magnets, and in our tests on 54 other crystals with direct gaps over 1.2 eV, it missed the refractive index measured below the gap by 3% on average."}, "notes": ["In a magnet one shift for all transitions is crude, and those within an ion's own shell, which colour many such crystals, are missing.", "HSE06 can hold up moments and open a false gap in a compound that is really a metal, as many with one d electron or a mixed valence are.", "The onsets share the error of HSE06's gap. In our tests on seven magnetic oxides of Ti or V, HSE06's gap was 0.9 to 2.2 eV wider than the measured one.", "Coordinates of k are in the reciprocal axes of the conventional cell.", "The remaining notes are on the crystal's structure and ground state.", "r²SCAN+U can choose the wrong magnetic order, or give one to a crystal that really has none.", "A U can give moments to a compound with one d electron that really has none, as it does the metal SrVO₃, and VO₂, whose ions really pair."], "caution": "The crystal's structure or ground state is in some doubt; see the notes after the results.", "values": {"refractive_index_at_long_wavelengths": 1.75, "electronic_permittivity": 3.06, "refractive_index_at_589_nm": 1.78, "refractive_index_at_589_nm_by_polarisation": {"at 24° from c": 1.75, "along b": 1.79, "at 33° from a": 1.8}, "birefringence_at_long_wavelengths": 0.039, "birefringence_at_589_nm": 0.048, "abbe_number": null, "onset_of_direct_absorption_at_1_per_μm_eV": 2.85, "onset_above_band_gap_eV": 0.6, "onset_of_direct_absorption_at_10_per_μm_eV": 5.81, "direct_absorption_at_589_nm_per_μm": 0, "efficiency_of_an_ideal_solar_cell_0.5_μm_thick_by_direct_absorption_percent": 3.4}, "structure": {"cell": {"a": 7.537, "b": 6.477, "c": 10.317, "beta": 99.14}, "sites": [["Ca", "2e", 0.348, 0.25, 0.8082], ["Ti", "2a", 0, 0, 0], ["Ti", "2e", 0.3445, 0.25, 0.2066], ["Ti", "2e", 0.7888, 0.25, 0.4317], ["P", "2e", 0.2276, 0.25, 0.4985], ["P", "2e", 0.6746, 0.25, 0.1116], ["P", "2e", 0.7439, 0.25, 0.7612], ["O", "2e", 0.0349, 0.25, 0.4189], ["O", "2e", 0.1165, 0.25, 0.0932], ["O", "2e", 0.3604, 0.25, 0.4018], ["O", "2e", 0.4855, 0.25, 0.0326], ["O", "2e", 0.6323, 0.25, 0.2542], ["O", "2e", 0.7938, 0.25, 0.625], ["O", "2e", 0.9209, 0.25, 0.864], ["O", "4f", 0.2179, 0.5534, 0.9054], ["O", "4f", 0.2538, 0.0632, 0.5917], ["O", "4f", 0.3721, 0.5649, 0.2123]], "relaxed_in": "r²SCAN+U (U = 1.4 eV on Ti)", "starting_structure": "a calculated one from the Materials Project"}, "ground_state": {"method": "r²SCAN+U", "program": "dft", "energy_above_hull_meV_per_atom": 12, "magnetic_order": "ferrimagnetic", "kind_of_order_is_decided_in_this_method": false}, "notes_on_the_results": {"notes": ["Every transition is moved up by 1.03 eV, which makes the least direct gap 2.26 eV, as in HSE06. That is also its band gap, to within 0.02 eV.", "The transition across r²SCAN+U's least direct gap, at the zone-boundary point k = (0, 0, 0.5), is forbidden or nearly so: its Kane energy 2|p|²/m is under 0.01 eV. No transition at that point up to 3.0 eV higher has a mean Kane energy of 1 eV.", "Direct absorption that is under 1 per μm, but can still matter in a thick piece, begins at the least direct gap of 2.26 eV.", "Some polarisation reaches 1 per μm at 2.77 eV, and each has done so by 4.20 eV. But they don't all reach it at once until 4.76 eV.", "Up to 9 eV, the mean ε₂, smoothed by 0.1 eV, has peaks of 1.8 at 6.4 eV and 1.9 at 7.0 eV.", "The mean index rises by 0.0249 from 656 to 486 nm, for an Abbe number of 31.4, which doesn't count, since the crystal absorbs at or near those wavelengths.", "Sunlight (AM1.5G) offers 9.8 mA/cm² above the band gap of 2.25 eV, of which a film 500 nm thick on a mirror, with no reflection at its front, absorbs 1.9. With only the radiative loss of a perfect absorber with that gap, a film's efficiency would be 3.4%.", "The remaining notes are on the crystal's structure and ground state.", "The magnetic order is undecided, since the lowest states are too close to rank with confidence.", "The gap depends on the order: in r²SCAN+U and on the same k-points, another state, with opposed spins and no net moment, has a gap that is 0.05 eV narrower."]}, "run_times": {"this_property": ["HSE06 single point with band energies (40 atoms, 18 k-points, bands at 6 k-points, spin-polarised): 2.0 min on 16 vCPUs (AMD EPYC).", "r²SCAN+U single point with independent-particle optics (40 atoms, 80 k-points, 291 bands, k·p interpolation between the k-points, spin-polarised): 2.6 min on 16 vCPUs (AMD EPYC).", "r²SCAN+U single point with independent-particle optics (40 atoms, 80 k-points, 1 k-point for the optics, 90 empty bands, spin-polarised): 2.3 min on 16 vCPUs (AMD EPYC).", "Together these used 1.9 vCPU-hours."]}}